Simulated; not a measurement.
{"formula": "Ba3MgIn3", "space_group": "C2/m", "property": "electric field gradients and quadrupole couplings", "method": {"name": "r²SCAN", "program": "dft", "known_error": "In our tests on 74 crystals, 83 quadrupole couplings of various elements lay typically 10% from the measured ones, and within 25% four times in five, though small ones can be far off."}, "notes": ["The gradients are for atoms at rest. Vzz is the tensor's principal value of largest size. A coupling is the size of eQVzz/h, for the isotope's tabulated quadrupole moment Q (Stone, IAEA, INDC(NDS)-0833, 2021). A site's number counts its element's sites in the structure's order.", "Spin–orbit coupling is left out, which can move the gradients at and beside In. In our tests it moved some heavy elements' by next to nothing, and Bi's in Bi₂Se₃ by over half."], "caution": "Some of these results are doubtful; see the notes after them.", "structure": {"cell": {"a": 12.359, "b": 5.346, "c": 17.135, "beta": 109.38}, "sites": [["Ba", "4i", 0.0239, 0, 0.2671], ["Ba", "4i", 0.1817, 0, 0.575], ["Ba", "4i", 0.3427, 0, 0.8824], ["Mg", "4i", 0.34, 0, 0.0954], ["In", "4i", 0.0883, 0, 0.9598], ["In", "4i", 0.3221, 0, 0.2683], ["In", "4i", 0.4805, 0, 0.5803]], "relaxed_in": "r²SCAN", "starting_structure": "a calculated one from the Alexandria database"}, "values": {"sites": {"Ba1": {"Vzz_1e21_V_per_m2": 2.85, "asymmetry": 0.56, "isotope": "137Ba", "quadrupole_coupling_size_MHz": 16.2, "highest_NQR_line_MHz": 8.54}, "Ba2": {"Vzz_1e21_V_per_m2": 3.91, "asymmetry": 0.05, "isotope": "137Ba", "quadrupole_coupling_size_MHz": 22.3, "highest_NQR_line_MHz": 11.2}, "Ba3": {"Vzz_1e21_V_per_m2": 8.47, "asymmetry": 0.08, "isotope": "137Ba", "quadrupole_coupling_size_MHz": 48.3, "highest_NQR_line_MHz": 24.2}, "Mg": {"Vzz_1e21_V_per_m2": 0.54, "asymmetry": 0.24, "isotope": "25Mg", "quadrupole_coupling_size_MHz": 2.59, "highest_NQR_line_MHz": 0.769}, "In1": {"Vzz_1e21_V_per_m2": 3.49, "asymmetry": 0.17, "Vzz_axis": "towards a neighbouring Mg", "isotope": "115In", "quadrupole_coupling_size_MHz": 65.1, "highest_NQR_line_MHz": 10.8}, "In2": {"Vzz_1e21_V_per_m2": 5.44, "asymmetry": 0.88, "Vzz_axis": "at 63° to its shortest bond (to In)", "isotope": "115In", "quadrupole_coupling_size_MHz": 101, "highest_NQR_line_MHz": 15.8}, "In3": {"Vzz_1e21_V_per_m2": 7.74, "asymmetry": 0.41, "Vzz_axis": "at 76° to its shortest bond (to In)", "isotope": "115In", "quadrupole_coupling_size_MHz": 145, "highest_NQR_line_MHz": 23.8}}}, "ground_state": {"method": "r²SCAN", "program": "dft", "energy_above_hull_meV_per_atom": 41, "magnetic_order": "none"}, "notes_on_the_results": {"notes": ["By Löwdin's projections, In1's p orbital along the axis of Vzz holds 0.89 electrons, and the two across it 0.89 each on average; In2's p orbital along the axis of Vzz holds 0.80 electrons, and the two across it 0.85 each on average; In3's p orbital along the axis of Vzz holds 0.72 electrons, and the two across it 0.79 each on average. These counts move charge from anions to cations, so they compare only between sites with like neighbours, and to about 0.03 electron. In our tests an imbalance of under 0.2 electron followed the gradient poorly.", "At Ba1, Ba2, Ba3 and Mg, a coarser mesh of k-points may change the gradient by up to a quarter, or by 0.04 × 10²¹ V/m² where it is small.", "Where the asymmetry is near 1, Vzz's sign and axis say little."]}, "run_times": {"this_property": ["r²SCAN single point with electric field gradients, 2 runs (14 atoms): 17 s (189 k-points) and 37 s (400 k-points) on 16 vCPUs (AMD EPYC).", "r²SCAN single point (14 atoms, 189 k-points, spin-polarised): 1.8 min on 16 vCPUs (AMD EPYC).", "Together these used 42 vCPU-minutes."]}}